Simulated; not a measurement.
{"formula": "PtCuZn3", "space_group": "C2/c", "property": "Bader charges", "method": {"name": "r²SCAN, with Bader's analysis of the density", "program": "our DFT code", "known_error": "In our tests on over 100 crystals, our DFT code's and VASP's mean charges of an element differed by 0.01 e in the median, and by about 0.3 e at most, in perchlorates, where our DFT code's match a calculation with all the electrons."}, "notes": ["Sites are numbered by element in the order of the structure's list, and are given only where an element's atoms differ by 0.05 e or more.", "A Bader charge is not an oxidation state: in a salt it's usually smaller, and in an alloy it also counts how the atoms share the space.", "Our own script averages the atoms' charges, and gives any maximum of the density on a bond between two like atoms of a non-metal or metalloid to those atoms.", "Electrons between the atoms, as in an electride, count as an atom's unless the density has a maximum there.", "The values leave out spin–orbit coupling."], "values": {"mean_charges_e": {"Pt": -1.06, "Cu": 0.03, "Zn": 0.34}, "charges_of_unlike_sites_e": {"Zn1": 0.23, "Zn2": 0.45, "Zn3": 0.35}, "mean_basin_volumes_Å3": {"Pt": 19.8, "Cu": 12.2, "Zn": 11.8}}, "structure": {"cell": {"a": 4.566, "b": 13.568, "c": 4.555, "beta": 107.07}, "sites": [["Pt", "4e", 0, 0.15, 0.25], ["Cu", "4e", 0, 0.3514, 0.25], ["Zn", "4e", 0, 0.5511, 0.25], ["Zn", "4e", 0, 0.7503, 0.25], ["Zn", "4e", 0, 0.9494, 0.25]], "relaxed_in": "r²SCAN", "starting_structure": "a calculated one from the Alexandria database"}, "ground_state": {"method": "r²SCAN", "program": "our DFT code", "energy_above_hull_meV_per_atom": 28, "magnetic_order": "none"}, "run_times": {"this_property": ["Our DFT code, r²SCAN single point with Bader charges (10 atoms, 675 k-points): 18 s on 16 vCPUs (AMD EPYC)."]}}